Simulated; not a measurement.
{"formula": "ZnInAsTe", "space_group": "R3m", "property": "point defect", "of": {"defect": "O on As's site"}, "method": {"name": "HSE06 supercell at one k-point, with the atoms held where r²SCAN+rVV10 left them after a search in PBEsol, and corrected for its size", "program": "VASP 6.6.1, with our DFT code for the band gap and the permittivities, and pydefect 0.10.1 for the correction", "known_error": "Twenty donors' levels were 0.13 eV from measured ones on average, but the eight deeper than 0.1 eV were 0.3 off and the worst 1.2."}, "notes": ["Charges from +1 to −3 were calculated, in a supercell of 48 atoms whose images lie 11.4 Å apart. There, at one mean-value k-point, away from Γ, VASP relaxed 19 defect structures with PBEsol, and then, with r²SCAN+rVV10, the best at each charge that the defect held. A relaxation stops, often at its first step in the second functional, once it is predicted to gain under 4 meV more in the first or 8 meV in the second, and that gain is counted. One that runs out of steps may have up to 50 meV left. The size correction (after Kumagai and Oba) uses a static permittivity of 12.9.", "Only the nearest neighbours are listed, so longer bonds may be left out.", "The remaining notes are on the crystal's structure and ground state.", "Without spin–orbit coupling, a narrow gap in r²SCAN+rVV10 of a compound of Sb, Te, Hg or Tl can be too wide as well as too narrow.", "With spin–orbit coupling a gap in r²SCAN+rVV10 is usually too narrow, so it needn't be nearer the real one than the gap without."], "structure": {"cell": {"a": 4.303, "c": 21.095}, "sites": [["Zn", "3a", 0, 0, 0], ["In", "3a", 0, 0, 0.4875], ["As", "3a", 0, 0, 0.1149], ["Te", "3a", 0, 0, 0.6227]], "relaxed_in": "r²SCAN+rVV10", "starting_structure": "a calculated one, made by putting other elements into a structure from the Materials Project or the Crystallography Open Database and relaxing it with the learned potential PET-OMat"}, "values": {"host_band_gap_eV": 1.01, "stable_charges": [1, 0], "transition_levels": [{"charges": "+1/0", "above_valence_band_eV": 0.97, "below_conduction_band_eV": 0.04}]}, "ground_state": {"method": "r²SCAN+rVV10", "program": "our DFT code", "energy_above_hull_meV_per_atom": 10, "magnetic_order": "none"}, "notes_on_the_results": {"notes": ["VASP then ran HSE06 on three of the defect's structures and on the perfect cell, with the atoms held. Those are the states that were stable in r²SCAN or might become so, and the hybrid hasn't tested any other charge. The valence-band top is the perfect cell's highest level, moved by r²SCAN's step from its k-point to the true top, and the gap of 1.0 eV is HSE06's by our DFT code. These values leave out spin–orbit coupling, which narrows the ground state's gap by 0.19 eV.", "As the Fermi level rises through the gap, the defect's charge goes from +1 to 0. (+1/0) lies 0.97 eV above the valence-band top and 0.04 eV below the conduction-band bottom. No negative state was found to be stable in the gap (though the crossing (0/−1) lies only 0.07 eV inside the conduction band).", "Counting from the valence-band top, the study from r²SCAN+rVV10's energies, in the same gap, has (+1/0) at 0.87 eV; (0/−1) at 0.96 eV.", "At a charge of +1, it has 1 Zn at 2.10 Å and 3 In at 2.32 Å, where As had 1 Zn at 2.42 Å and 3 In at 2.62 Å. At a charge of 0, with one unpaired electron and 34% of the atoms' spin on three In, it has 1 Zn at 2.08 Å and 3 In at 2.29 Å, where As had 1 Zn at 2.42 Å and 3 In at 2.62 Å."]}, "run_times": {"this_property": ["Our DFT code, r²SCAN single point, 2 runs (4 atoms): 5 s (108 k-points) and 6 s (392 k-points) on 4 vCPUs.", "Our DFT code, r²SCAN single point with band energies, 5 runs (4 atoms, 196 k-points): from 7 s (bands at 4 k-points) to 19 s (bands at 150 k-points) on 4 vCPUs, summing to 52 s.", "Our DFT code, HSE06 single point with band energies (4 atoms, 196 k-points, bands at 2 k-points): 53 s on 16 vCPUs (AMD EPYC).", "Our DFT code, r²SCAN DFPT Γ-point phonons, permittivity and Born charges with their ground state (4 atoms, 392 k-points, further k-points of its own for the field's response): 73 s on 16 vCPUs (AMD EPYC).", "pydefect, finite-size charge corrections, 22 runs: 2 to 3 s each on 4 vCPUs, summing to 45 s.", "Its runs, timed or not, include those on the perfect crystal, and the semilocal search for the defect's structures."]}}